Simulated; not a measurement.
{"formula": "LiPb2B5O10", "space_group": "P2_1/m", "property": "relaxed structure and formation energy", "method": {"name": "r²SCAN", "program": "dft", "known_error": "On oxides and halides in our tests, it missed measured formation enthalpies by 0.07 eV per atom and volumes by 1% on average. Its competing phases and elements may have used any of our builds. Put on one zero, their energies agreed within 0.13 meV per atom in nine of ten, but about one magnetic run in fifty ended in another state."}, "notes": ["A learned potential took the relaxation's first steps, and DFT finished it. No distortion of lower symmetry was looked for, except any that an order of spins or orbitals brings, so the crystal may be unstable against one.", "The values with spin–orbit coupling rest on a further run, with no atom moved. All the others leave it out. In our tests on four compounds of Pb, formation energies lay 0.12 eV per atom below measured enthalpies on average without the coupling, and 0.03 below with it.", "The hull is built from a list of measured and predicted phases of these elements, in the same method. Most of those were relaxed by a learned potential and then loosely by DFT, which in a few left the potential's cell as it was.", "Without spin–orbit coupling, which lowers free atoms of Tl, Pb, Bi and Po, the cohesive energy is too high.", "A label such as B1 counts that element's sites, in the structure's order.", "The formation energy is relative to bcc Li, fcc Pb, α-rhombohedral B and O₂ molecules.", "Our list of phases has no other structure of this formula, so none was compared.", "The gap in r²SCAN is typically 20 to 30% too narrow, by our tests.", "With spin–orbit coupling a gap in r²SCAN is usually too narrow, so it needn't be nearer the real one than the gap without."], "values": {"formation_energy_eV_per_atom": -2.333, "energy_above_hull_meV_per_atom": 0, "cohesive_energy_eV_per_atom": 6.03, "band_gap_eV": 3.86, "gap_is_direct": false, "least_direct_gap_eV": 4.19, "density_g_per_cm3": 5.17, "volume_Å3_per_atom": 11.33, "magnetic_order": "none", "formation_energy_with_spin_orbit_eV_per_atom": -2.296, "band_gap_with_spin_orbit_eV": 3.56, "least_direct_gap_with_spin_orbit_eV": 3.89, "dimensions_of_bonding": 3, "is_polar": false, "nearest_neighbours_Å": {"B–O": 1.34, "Li–O": 1.83, "Pb–O": 2.31}, "neighbours": {"Li": "4 O (1 at 1.83, 1 at 1.90 and 2 at 1.94 Å) [LiO₄, with angles of 100, 103, 104 and 122°]", "Pb": "7 O (1 at 2.31 and 6 at 2.63 to 2.86 Å) [1 more O at 3.35 Å]", "B1 and B2": "3 O at 1.34 to 1.40 Å", "B3": "4 O at 1.44 to 1.49 Å", "O1": "1 B at 1.34 Å, 1 Li at 1.83 Å and 2 Pb at 2.70 Å", "O2 and O4": "2 B at 1.37 to 1.48 Å (120 to 124° apart) and 1 Li at 1.90 to 1.94 Å", "O3": "1 B at 1.36 Å and 3 Pb (1 at 2.31, 1 at 2.63 and 1 at 2.78 Å)", "O5": "2 B at 1.40 and 1.49 Å (120° apart) and 2 Pb at 2.72 and 2.86 Å", "O6": "2 B at 1.38 and 1.47 Å (121° apart) and 1 Pb at 2.75 Å"}, "shortest_distances_of_other_pairs_Å": {"Pb–B": 3.08, "Li–Pb": 3.51, "Pb–Pb": 3.81}, "lowest_mixture_of_other_formulas": [{"formula": "PbB4O7", "space_group": "Pmn2_1", "share_of_atoms": 0.444, "formation_energy_eV_per_atom": -2.424, "structure_is_from": "the Materials Project"}, {"formula": "Pb2B2O5", "space_group": "P1", "share_of_atoms": 0.333, "formation_energy_eV_per_atom": -2.056, "structure_is_from": "the Materials Project"}, {"formula": "LiBO2", "space_group": "I-42d", "share_of_atoms": 0.222, "formation_energy_eV_per_atom": -2.562, "structure_is_from": "the Materials Project"}], "energy_above_that_mixture_meV_per_atom": -1}, "structure": {"cell": {"a": 4.415, "b": 14.066, "c": 6.897, "beta": 107.79}, "sites": [["Li", "2e", 0.0681, 0.25, 0.0225], ["Pb", "4f", 0.392, 0.5814, 0.6898], ["B", "2e", 0.3385, 0.25, 0.4897], ["B", "4f", 0.031, 0.5763, 0.1842], ["B", "4f", 0.4672, 0.1615, 0.8173], ["O", "2e", 0.3063, 0.25, 0.2906], ["O", "2e", 0.4005, 0.25, 0.9002], ["O", "4f", 0.1752, 0.5085, 0.3213], ["O", "4f", 0.1869, 0.6415, 0.1025], ["O", "4f", 0.3015, 0.0805, 0.8805], ["O", "4f", 0.3666, 0.1644, 0.593]], "relaxed_in": "r²SCAN", "before_relaxation": {"source": "a calculated one from the Materials Cloud three-dimensional crystals database, as copied in the data set Massive Atomic Diversity", "space_group": "P2_1/m", "cell": {"a": 4.424, "b": 14.11, "c": 6.898, "beta": 108.26}, "sites": [["Li", "2e", 0.0819, 0.25, 0.022], ["Pb", "4f", 0.3913, 0.5798, 0.6886], ["B", "2e", 0.3557, 0.25, 0.4883], ["B", "4f", 0.0219, 0.5765, 0.1846], ["B", "4f", 0.4775, 0.1616, 0.8161], ["O", "2e", 0.3338, 0.25, 0.2896], ["O", "2e", 0.4101, 0.25, 0.898], ["O", "4f", 0.167, 0.5081, 0.3218], ["O", "4f", 0.1759, 0.6416, 0.1019], ["O", "4f", 0.3118, 0.0809, 0.879], ["O", "4f", 0.3779, 0.1643, 0.5908]]}}, "notes_on_the_results": {"notes": ["Through its 4 O, Li shares corners with 2 Pb and 7 B. Through its 7 O, Pb shares edges with 3 Pb and 2 B, and corners with 1 Li, 3 Pb and 6 B. Through its 3 O, B1 shares edges with 2 Pb, and corners with 1 Li and 2 B (B–O–B 121°). Through its 3 O, B2 shares an edge with 1 Pb, and corners with 1 Li, 3 Pb and 2 B (B–O–B 120 to 124°). Through its 4 O, B3 shares corners with 2 Li, 3 Pb and 4 B (B–O–B 120 to 124°).", "No moments survive from a start with parallel spins.", "The band gap is indirect, from the zone-boundary point k = (0.5, 0, 0) to the zone-boundary point k = (0, 0, 0.5). The least direct gap lies at the zone-boundary point k = (0, 0, 0.5). Here k is in the reciprocal axes of the conventional cell."]}, "run_times": {"relaxation_and_ground_state": ["The learned potential PET-MAD, first guess at the structure, which DFT may not use (36 atoms): 21 s on 4 vCPUs (AMD EPYC).", "r²SCAN single point (36 atoms, 24 k-points, spin-polarised): 12 s on 16 vCPUs (AMD EPYC).", "r²SCAN single point (36 atoms, 18 k-points): 21 s on 4 vCPUs (AMD EPYC).", "r²SCAN relaxation, 2 runs (36 atoms): 19 s (24 k-points, 10 steps) and 24 s (96 k-points, 2 steps) on 16 vCPUs (AMD EPYC).", "r²SCAN single point with band energies, 3 runs (36 atoms, 24 k-points): from 9 s (bands at 36 k-points) to 15 s (bands at 78 k-points) on 16 vCPUs (AMD EPYC), summing to 33 s.", "r²SCAN+SOC single point with band energies, 2 runs (36 atoms, 18 k-points): 25 s (bands at 13 k-points) and 29 s (with a search for the band edges over many further k-points) on 16 vCPUs (AMD EPYC).", "Together these used 41 vCPU-minutes."]}}